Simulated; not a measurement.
{"formula": "Co4ZnGe2", "space_group": "R-3m", "property": "electric field gradients and quadrupole couplings", "method": {"name": "r²SCAN", "program": "dft", "known_error": "In our tests on 74 crystals, none a known magnet or with a U, 83 quadrupole couplings lay typically 10% from the measured ones, but small ones can be far off, and in four salts with nearly degenerate d orbitals Fe's Mössbauer splittings were mostly 1.6 to 3 times too large."}, "notes": ["The gradients are for atoms at rest. Vzz is the tensor's principal value of largest size. A coupling is the size of eQVzz/h, for the isotope's tabulated quadrupole moment Q (Stone, IAEA, INDC(NDS)-0833, 2021). A site's number counts its element's sites in the structure's order.", "The gradients are those of the magnetic state, whose order, uneven filling of the orbitals or slight distortion can give a site a gradient or an asymmetry that the structure's symmetry forbids. Where it makes a site's atoms differ, the largest is given. An NQR line leaves out the hyperfine field of that order, which would split it.", "The remaining notes are on the crystal's structure and ground state.", "r²SCAN puts the magnetic metals Cr, Fe and Co too low in energy beside many of their compounds, so one that has been made can seem unstable, most of all where that element is among its competing phases."], "caution": "Some of these results are doubtful; see the notes after them.", "values": {"sites": {"Co1": {"Vzz_1e21_V_per_m2": -1.6, "asymmetry": 0.68, "Vzz_axis": "along its bonds to Ge and Zn", "isotope": "59Co", "quadrupole_coupling_size_MHz": 16.2, "highest_NQR_line_MHz": 3.31}, "Co2": {"Vzz_1e21_V_per_m2": 0.96, "asymmetry": 0.83, "Vzz_axis": "at 41° to its shortest bond (to Zn)", "isotope": "59Co", "quadrupole_coupling_size_MHz": 9.7, "highest_NQR_line_MHz": 1.93}, "Zn": {"Vzz_1e21_V_per_m2": 0.24, "asymmetry": 0.94, "isotope": "67Zn", "quadrupole_coupling_size_MHz": 0.721, "highest_NQR_line_MHz": 0.193}, "Ge": {"Vzz_1e21_V_per_m2": 1.32, "asymmetry": 0.37, "isotope": "73Ge", "quadrupole_coupling_size_MHz": 6.24, "highest_NQR_line_MHz": 1.03}}}, "structure": {"cell": {"a": 3.919, "c": 19.288}, "sites": [["Co", "6c", 0, 0, 0.1258], ["Co", "6c", 0, 0, 0.3767], ["Zn", "3a", 0, 0, 0], ["Ge", "6c", 0, 0, 0.2456]], "relaxed_in": "r²SCAN", "starting_structure": "a calculated one from the Alexandria database"}, "ground_state": {"method": "r²SCAN", "program": "dft", "energy_above_hull_meV_per_atom": 177, "magnetic_order": "antiferromagnetic"}, "notes_on_the_results": {"notes": ["By Löwdin's projections, Co1's d orbitals hold 8.02 electrons, and dxy + dx²−y² − (dxz + dyz)/2 − dz² is −0.03, with z along the axis of Vzz; Co2's d orbitals hold 8.09 electrons, and dxy + dx²−y² − (dxz + dyz)/2 − dz² is +0.01, with z along the axis of Vzz. These counts move charge from anions to cations, so they compare only between sites with like neighbours, and to about 0.03 electron. A positive imbalance makes Vzz more positive, but uneven p orbitals, which aren't counted, often outweigh it.", "At Zn and Ge, a coarser mesh of k-points may change the gradient by up to a quarter, or by 0.04 × 10²¹ V/m² where it is small.", "Where the asymmetry is near 1, Vzz's sign and axis say little.", "The remaining notes are on the crystal's structure and ground state.", "DFT often gives a metal weak moments that the real one lacks, so this one's may not be real."]}, "run_times": {"this_property": ["r²SCAN single point with electric field gradients, 2 runs (14 atoms, spin-polarised): 71 s (540 k-points) and 1.9 min (1,024 k-points) on 16 vCPUs (Intel Xeon).", "r²SCAN single point (14 atoms, 800 k-points, spin-polarised): 2.5 min on 16 vCPUs (Intel Xeon).", "Together these used 90 vCPU-minutes."]}}